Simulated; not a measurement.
{"formula": "ThCoC2", "space_group": "Amm2", "property": "plasma frequency and Fermi velocity", "method": {"name": "r²SCAN", "program": "The DFT code and BoltzTraP2 26.3.1", "known_error": "In our tests on 28 metals, its plasma frequencies missed the measured ones by 13% in the median and were mostly too high, most of all in the magnets Fe and FeSn, at 1.7 and 2.6 times the measured."}, "notes": ["BoltzTraP2 interpolated the bands from 620 irreducible k-points. The sums over the Fermi surface are at 300 K, without spin–orbit coupling. The plasma frequency is Drude's, unscreened. All electrons are taken to have one mean free path λ, which isn't calculated. Correlations that make electrons heavier are left out."], "caution": "The crystal's structure or ground state is in some doubt; see the notes after the results.", "structure": {"cell": {"a": 3.831, "b": 4.512, "c": 6.077}, "sites": [["Th", "2a", 0, 0, 0], ["Co", "2b", 0.5, 0, 0.3959], ["C", "4e", 0.5, 0.1565, 0.6975]], "relaxed_in": "r²SCAN", "starting_structure": "a calculated one from the Materials Project"}, "values": {"plasma_frequency_eV": 3.01, "rms_fermi_velocity_1e5_m_per_s": 3.08, "resistivity_times_mean_free_path_1e-16_ohm_m2": 17.5, "lowest_plasma_frequency_eV": 2.58, "highest_plasma_frequency_eV": 3.42, "resistivity_times_mean_free_path_along_best_axis_1e-16_ohm_m2": 13.0, "resistivity_times_mean_free_path_along_worst_axis_1e-16_ohm_m2": 24.9}, "ground_state": {"method": "r²SCAN", "program": "dft", "energy_above_hull_meV_per_atom": 0, "magnetic_order": "none"}, "notes_on_the_results": {"notes": ["The plasma frequency is 3.42 eV along a, 2.97 along c and 2.58 along b, with a root mean square of 3.01.", "The resistivity times λ is 13.0 × 10⁻¹⁶ Ω m² along a, 18.3 along c and 24.9 along b, with a harmonic mean of 17.5.", "The remaining notes are on the crystal's structure and ground state.", "Learned potentials relaxed some other structures of this formula and put them higher, and DFT didn't calculate them, so one may still be lower."]}, "run_times": {"this_property": ["r²SCAN single point with band energies, 3 runs (4 atoms, 810 k-points): from 9 s (bands at 240 k-points) to 15 s (bands at 320 k-points) on 4 vCPUs (AMD EPYC), summing to 38 s.", "BoltzTraP2, band interpolation and Boltzmann transport, 2 runs (4 atoms, 2 bands): 3 s (240 irreducible k-points) and 4 s (620 irreducible k-points) on 4 vCPUs (AMD EPYC).", "Together these used 3.0 vCPU-minutes."]}}